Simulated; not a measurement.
{"formula": "EuMn2Sb2", "space_group": "P-3m1", "property": "Mössbauer parameters", "of": {"nucleus": "151Eu"}, "method": {"name": "r²SCAN+rVV10", "program": "dft", "known_error": "In our tests its isomer shifts missed 26 measured ones by 1.3 mm/s on average, of a range of 14."}, "notes": ["The parameters are for atoms at rest. Velocities are for the γ ray of 21.54 keV. The coupling is eQVzz, for the ground level's tabulated quadrupole moment Q of +903 mb (Stone, IAEA, INDC(NDS)-0833, 2021).", "The isomer shift is against EuF₃, from the density at the nucleus by a straight line that is fitted to the measured shifts of 26 sites. It spreads the shifts of Eu(II) about half as widely again as they are measured. For Eu(III) it has held only in oxides and a fluoride. Beside Cl and Br, r²SCAN left that ion partly divalent, and its shift 4 mm/s too low. We haven't compared this nucleus's calculated couplings with measured ones.", "Spin–orbit coupling is left out, which can move the gradients at and beside Eu and Sb. In our tests it moved some heavy elements' by next to nothing, and Bi's in Bi₂Se₃ by over half.", "The gradients are those of the magnetic state, whose order, uneven filling of the orbitals or slight distortion can give a site a gradient or an asymmetry that the structure's symmetry forbids.", "In a metal, Eu that is really trivalent or of intermediate valence can come out too nearly divalent, with a shift that is several mm/s too low.", "The remaining notes are on the crystal's structure and ground state.", "r²SCAN can make the volume of a compound of divalent Eu 5% too small.", "r²SCAN+rVV10 can give a metal moments that are too large, or that the real one lacks, and can choose the wrong order.", "r²SCAN's large moments on Mn made several metals' volumes over 5% too large in our tests."], "caution": "The crystal's structure or ground state is in some doubt; see the notes after the results.", "values": {"sites": {"Eu": {"isomer_shift_mm_per_s": -11.0, "quadrupole_coupling_mm_per_s": -0.64, "Vzz_1e21_V_per_m2": -0.51, "asymmetry": 0, "Vzz_axis": "along c"}}}, "structure": {"cell": {"a": 4.53, "c": 7.508}, "sites": [["Eu", "1a", 0, 0, 0], ["Mn", "2d", "1/3", "2/3", 0.3801], ["Sb", "2d", "1/3", "2/3", 0.741]], "relaxed_in": "r²SCAN+rVV10", "starting_structure": "a measured one from the Crystallography Open Database"}, "ground_state": {"method": "r²SCAN+rVV10", "program": "dft", "energy_above_hull_meV_per_atom": 0, "magnetic_order": "ferrimagnetic", "kind_of_order_is_decided_in_this_method": false}, "notes_on_the_results": {"notes": ["No hyperfine field is given, since in our tests at Eu and Gd its contact part was 3 to 8 times the whole measured field.", "The remaining notes are on the crystal's structure and ground state.", "The magnetic order is undecided, since the lowest states are too close to rank with confidence.", "In its magnetic order, a distortion shifts atoms by up to 0.02 Å, which is averaged out in the structure that is given.", "r²SCAN puts europium's filled 4f states too high, which often closes a gap, and then makes its magnetic order unreliable. In that functional the crystal's electrons nearly fill whole bands, so the real one may well be a semiconductor.", "Spin–orbit coupling takes the ground state's density of states at the Fermi level from 0.12 to 0.34 per eV per atom."]}, "run_times": {"this_property": ["r²SCAN+rVV10 single point with electric field gradients, 2 runs (5 atoms, spin-polarised): 72 s (1,728 k-points) and 92 s (3,564 k-points) on 16 vCPUs (AMD EPYC)."]}}